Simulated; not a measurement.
{"formula": "PbMnO3", "space_group": "Pm-3m", "property": "phonon spectrum", "method": {"name": "harmonic phonons by finite displacements in r²SCAN+U", "program": "Our DFT code for the forces and phonopy 4.13 for the interpolation, with our own scripts for the force constants and sums", "known_error": "In our tests of r²SCAN, 11 of 136 crystals with a measured structure had an imaginary mode, and in 7 crystals whose lowest mode was at 20i to 73i cm⁻¹, VASP's lay within 9 cm⁻¹ of it."}, "notes": ["The force constants are from frozen waves at 5 distinct wavevectors, on a superlattice that is at least 10 Å across.", "The electrons are smeared by 0.15 eV, which weakens any anomaly that comes from the Fermi surface.", "The zone's boundary is listed only where a wave doubles the cell.", "r²SCAN can invent an imaginary mode in a magnetic metal: in our test it gave a stable ferromagnet (hcp Co) a large one, in two programs.", "The k-points can move a metal's low modes far: in our tests a denser mesh raised one by half in one metal, and made a large imaginary one real in another.", "The dispersion's lines are in the reciprocal axes of the conventional cell, and run from Γ up to the wave that doubles the primitive cell. A point with * is interpolated, which is least sure for the lowest branches, and can make a real mode imaginary.", "A negative frequency is an imaginary one.", "The vibrations are calculated without spin–orbit coupling, which can shift them with such heavy atoms.", "The remaining notes are on the crystal's structure and ground state.", "r²SCAN+U can choose the wrong magnetic order, or give one to a crystal that really has none."], "caution": "Some of these results are doubtful; see the notes after them.", "structure": {"cell": {"a": 3.852}, "sites": [["Pb", "1a", 0, 0, 0], ["Mn", "1b", 0.5, 0.5, 0.5], ["O", "3c", 0, 0.5, 0.5]], "relaxed_in": "r²SCAN+U (U = 1.7 eV on Mn)", "starting_structure": "a calculated one from the Open Quantum Materials Database"}, "values": {"has_imaginary_modes": true, "most_imaginary_frequency_cm-1": -165, "most_imaginary_at": "R", "highest_frequency_cm-1": 641, "optical_frequencies_at_gamma_cm-1": [-57, -57, -57, 210, 210, 210, 216, 216, 216, 482, 482, 482], "frequencies_at_zone_boundary_cm-1": {"R": [-165, -165, -165, 60, 60, 60, 326, 326, 326, 376, 376, 376, 473, 473, 641], "M": [-142, 38, 38, 47, 208, 208, 240, 269, 269, 353, 362, 362, 431, 499, 587], "X": [33, 33, 115, 171, 171, 212, 212, 229, 243, 243, 250, 351, 462, 462, 537]}, "dispersion_cm-1": {"(ζ, 0, 0)": {"ζ = 0": [-57, -57, -57, 0, 0, 0, 210, 210, 210, 216, 216, 216, 482, 482, 482], "ζ = 1/8*": [-47, -47, 31, 34, 34, 72, 213, 213, 216, 218, 218, 239, 474, 474, 485], "ζ = 1/4*": [-20, -20, 81, 88, 88, 154, 214, 214, 230, 231, 231, 289, 462, 462, 499], "ζ = 3/8*": [26, 26, 106, 145, 145, 210, 214, 214, 240, 240, 244, 333, 460, 460, 523], "ζ = 1/2": [33, 33, 115, 171, 171, 212, 212, 229, 243, 243, 250, 351, 462, 462, 537]}, "(ζ, ζ, 0)": {"ζ = 0": [-57, -57, -57, 0, 0, 0, 210, 210, 210, 216, 216, 216, 482, 482, 482], "ζ = 1/8*": [-46, -38, 49, 51, 54, 106, 203, 217, 220, 236, 239, 241, 466, 476, 479], "ζ = 1/4*": [-35, 27, 76, 80, 136, 188, 201, 228, 243, 285, 294, 296, 439, 470, 496], "ζ = 3/8*": [-100, 40, 43, 61, 200, 215, 219, 250, 262, 334, 342, 343, 430, 486, 552], "ζ = 1/2": [-142, 38, 38, 47, 208, 208, 240, 269, 269, 353, 362, 362, 431, 499, 587]}, "(ζ, ζ, ζ)": {"ζ = 0": [-57, -57, -57, 0, 0, 0, 210, 210, 210, 216, 216, 216, 482, 482, 482], "ζ = 1/8*": [-40, -40, 60, 60, 61, 134, 189, 237, 237, 242, 243, 243, 467, 467, 474], "ζ = 1/4": [10, 10, 65, 96, 96, 113, 262, 283, 283, 298, 298, 309, 448, 448, 497], "ζ = 3/8*": [-121, -104, -104, 56, 56, 59, 317, 317, 322, 351, 351, 356, 459, 459, 588], "ζ = 1/2": [-165, -165, -165, 60, 60, 60, 326, 326, 326, 376, 376, 376, 473, 473, 641]}}, "density_of_states": {"bin_width_cm-1": 40, "percent_of_modes": [6, 12, 5, 4, 6, 7, 11, 10, 9, 1, 2, 11, 3, 3, 1, 0], "percent_imaginary": 7.1}, "mean_frequency_cm-1": null, "zero_point_energy_meV_per_atom": null, "vibrational_entropy_J_per_K_mol_atoms": null, "isochoric_heat_capacity_J_per_K_mol_atoms": null}, "ground_state": {"method": "r²SCAN+U", "program": "our DFT code", "energy_above_hull_meV_per_atom": 146, "magnetic_order": "ferromagnetic"}, "notes_on_the_results": {"notes": ["The imaginary modes weren't calculated again with more k-points, although too few can make one where the bands are steep.", "There are imaginary modes at 3 of the 5 wavevectors that were calculated. The lowest calculated mode is 165i cm⁻¹ at R. It has 100% of its kinetic energy on O. O moves furthest. So the crystal, as calculated, would distort at 0 K, unless zero-point motion prevents it. Heat can make such a structure stable, which harmonic phonons can't show.", "The sums over the modes don't count as values, since they need every mode to be real. With every imaginary mode, which is 7.1% of all, taken as a real one of the same size, the sums over the zone give a mean frequency of 245 cm⁻¹, a zero-point energy of 45.6 meV per atom, and at 298 K an entropy of 30.3 and a heat capacity of 21.5 J/(K·mol of atoms). The lowest gap in the spectrum runs from 376 to 430 cm⁻¹.", "It's calculated as a metal, without LO–TO splitting, so if the real crystal has a gap, the top of each band of modes may be too low.", "The forces are those of its calculated ferromagnetic order at 0 K.", "The remaining notes are on the crystal's structure and ground state.", "The crystal lies 146 meV per atom above another structure of this formula, one from Alexandria in space group R-3.", "The crystal comes out as a metal with its U, which suits insulators: a U favours moments, and an order of charges or orbitals that would open a gap can be missed."]}, "run_times": {"this_property": ["Our DFT code, r²SCAN+U single point (5 atoms, 2,000 k-points, spin-polarised): 13 s on 4 vCPUs (Intel Xeon).", "Our DFT code, r²SCAN+U single point, 11 runs (spin-polarised): from 17 s (5 atoms, 2,000 k-points) to 2.7 min (20 atoms, 500 k-points) on 16 vCPUs, summing to 10 min.", "phonopy, phonon spectrum and thermal properties from given force constants (5 atoms): 2 s on 4 vCPUs (AMD EPYC).", "phonopy, phonon density of states from given force constants (5 atoms): 2 s on 4 vCPUs (AMD EPYC).", "phonopy, phonon dispersion from given force constants (5 atoms): 2 s on 4 vCPUs (AMD EPYC).", "Together these used 2.7 vCPU-hours."]}}